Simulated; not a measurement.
{"formula": "LiCd2MoF8", "space_group": "Cmmm", "property": "relaxed structure and formation energy", "method": {"name": "r²SCAN+U (U = 2.7 eV on Mo)", "program": "dft", "known_error": "On oxides and halides with a U in our tests, it missed measured formation enthalpies by 0.03 eV per atom and volumes by 1% on average. Its competing phases and elements may have used any of our builds. Put on one zero, their energies agreed within 0.13 meV per atom in nine of ten, but about one magnetic run in fifty ended in another state."}, "notes": ["The hull is built from a list of measured and predicted phases of these elements, in the same method. Most of those were relaxed by a learned potential and then loosely by DFT, which in a few left the potential's cell as it was.", "The energies of the metals with a U, and of O₂, F₂ and Cl₂, each have a shift that is fitted to measured formation enthalpies.", "In our tests on fluorides of Cr and Co, the method favoured the metal's higher valence by about 0.2 eV per metal atom, which bears on the energy above the hull.", "A label such as F1 counts that element's sites, in the structure's order.", "The formation energy is relative to bcc Li, hcp Cd, Mo's fitted energy and F₂'s fitted energy.", "Our list of phases has no other structure of this formula, so none was compared.", "The gap in r²SCAN+U may be too narrow, but a U on Mo or W can also open a gap in a crystal that is really a metal.", "r²SCAN+U can choose the wrong magnetic order, or give one to a crystal that really has none."], "caution": "Some of these results are doubtful; see the notes after them.", "values": {"formation_energy_eV_per_atom": -2.679, "energy_above_hull_meV_per_atom": 38, "band_gap_eV": 2.84, "gap_is_direct": true, "least_direct_gap_eV": 2.84, "density_g_per_cm3": 4.81, "volume_Å3_per_atom": 13.79, "magnetic_order": "ferromagnetic", "kind_of_order_is_decided_in_this_method": false, "net_moment_μB_per_formula_unit": 3.0, "dimensions_of_bonding": 3, "is_polar": false, "nearest_neighbours_Å": {"Li–F": 1.94, "Mo–F": 2.07, "Cd–F": 2.19}, "neighbours": {"Li": "6 F (2 at 1.94 and 4 at 2.24 Å, the nearest two 180° apart) [LiF₆ octahedron, uneven bonds, angles 72 to 108°]", "Cd": "6 F (2 at 2.19, 2 at 2.23 and 2 at 2.26 Å) [CdF₆ octahedron, angles 74 to 100°]", "Mo": "6 F at 2.07 Å [MoF₆ octahedron, angles 79 to 101°]", "F1": "1 Li at 1.94 Å and 2 Cd at 2.19 Å", "F2": "1 Mo at 2.07 Å and 2 Cd at 2.26 Å", "F3": "1 Mo at 2.07 Å, 1 Cd at 2.23 Å and 1 Li at 2.24 Å"}, "shortest_distances_of_other_pairs_Å": {"Cd–Cd": 3.22, "Li–Mo": 3.42, "Li–Cd": 3.79, "Cd–Mo": 3.88}, "lowest_mixture_of_other_formulas": [{"formula": "CdF2", "space_group": "Fm-3m", "share_of_atoms": 0.5, "formation_energy_eV_per_atom": -2.509, "structure_is_from": "the Materials Project"}, {"formula": "MoF3", "space_group": "R-3c", "share_of_atoms": 0.333, "formation_energy_eV_per_atom": -2.795, "structure_is_from": "the Materials Project"}, {"formula": "LiF", "space_group": "Fm-3m", "share_of_atoms": 0.167, "formation_energy_eV_per_atom": -3.182, "structure_is_from": "the Materials Project"}], "energy_above_that_mixture_meV_per_atom": 38}, "structure": {"cell": {"a": 6.866, "b": 7.056, "c": 6.831}, "sites": [["Li", "2a", 0, 0, 0], ["Cd", "4l", 0, 0.5, 0.2356], ["Mo", "2d", 0, 0, 0.5], ["F", "4g", 0.283, 0, 0], ["F", "4h", 0.3011, 0, 0.5], ["F", "8n", 0, 0.1859, 0.2661]], "relaxed_in": "r²SCAN+U (U = 2.7 eV on Mo)", "before_relaxation": {"source": "a calculated one from the Alexandria database", "space_group": "P-1", "cell": {"a": 4.693, "b": 5.236, "c": 7, "alpha": 89.15, "beta": 89.51, "gamma": 88.29}, "sites": [["Li", "1a", 0, 0, 0], ["Cd", "2i", 0.494, 0.497, 0.7647], ["Mo", "1b", 0, 0, 0.5], ["F", "2i", 0.1986, 0.1683, 0.7339], ["F", "2i", 0.2039, 0.1772, 0.2671], ["F", "2i", 0.2721, 0.7056, 0.0004], ["F", "2i", 0.2863, 0.6841, 0.4991]]}}, "notes_on_the_results": {"notes": ["DFT reaches this structure both by itself and after a learned potential has taken the relaxation's first steps. No distortion of lower symmetry was looked for, except any that an order of spins or orbitals brings, so the crystal may be unstable against one.", "The lowest orders that were compared lie within 1 meV per magnetic atom of each other, so in this method the crystal would order only below about 10 K, if at all, unless other pairs of spins couple more strongly.", "The crystal's relaxation began in space group P-1 with 12 atoms in the primitive cell, and ended within 0.03 Å of the higher symmetry of space group Cmmm.", "Through its 6 F, Li shares edges with 2 Mo, and corners with 8 Cd. Through its 6 F, Cd shares edges with 2 Cd, and corners with 4 Li and 4 Mo. Through its 6 F, Mo shares edges with 2 Li, and corners with 8 Cd.", "The magnetic order is undecided, since the lowest states are too close to rank with confidence.", "The gap depends on the order: in r²SCAN+U and on the same k-points, another state, with opposed spins and no net moment, has a gap that is 0.08 eV wider.", "Occupations of the d shells' natural orbitals, out of 1 for each spin, with U = 2.7 eV on Mo: Mo, majority 0.98 × 3, 0.23, 0.22 and minority 0.20 × 2, 0.09, 0.08 × 2.", "The band gap is direct, at Γ. Both edges of the gap belong to the majority spin."]}, "run_times": {"relaxation_and_ground_state": ["The learned potential PET-MAD, first guess at the structure, which DFT may not use (12 atoms): 10 s on 4 vCPUs (Intel Xeon).", "r²SCAN+U single point, 10 runs: from 9 s (12 atoms, 36 k-points, light settings) to 22 s (24 atoms, 16 k-points, spin-polarised, light settings) on 4 vCPUs (Intel Xeon), summing to 2.9 min.", "r²SCAN+U relaxation, 6 runs (spin-polarised): from 8 s (12 atoms, 36 k-points, 2 steps) to 54 s (24 atoms, 32 k-points, 14 steps) on 16 vCPUs (Intel Xeon), summing to 2.7 min.", "r²SCAN+U single point with band energies, 2 runs (12 atoms, 240 k-points, spin-polarised): 17 s (bands at 5 k-points) and 29 s (bands at 96 k-points) on 16 vCPUs (Intel Xeon).", "Together these used 68 vCPU-minutes."]}}